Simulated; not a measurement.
{"reaction": "[Ce(H₂O)₈]³⁺ + C₆H₅O₇³⁻ ⇌ [Ce(C₆H₅O₇)(H₂O)₆] + 2 H₂O", "what": "Binding of C₆H₅O₇³⁻, to give Ce(III) with 1 × citrate, at a net charge of 0", "ligand": {"name": "citrate", "as_a_neutral_molecule": "C₆H₈O₇", "SMILES_without_its_movable_protons,_and_with_its_donors_numbered": "[O-:1]C(CC([O-:4])=[O:5])(CC([O-:6])=[O:7])C([O-:2])=[O:3]"}, "about": "An equilibrium in water at 25 °C and infinite dilution, of the sort that decides what wet etches, cleans and polishes dissolve and keep in solution. A complex here has one central atom, and is given in its lowest form found, with whatever number of bound waters that has. Ions and ligands are crossed to fill series, so many of these species would really precipitate, polymerise or react further, or form too slowly to be seen, and none of that is considered.", "series": ["Binding of C₆H₅O₇³⁻, to give M(III) with 1 × citrate, at a net charge of 0", "Binding of L, with a charge of −3, to give Ce(III) with 1 × L, at a net charge of 0", "Binding of C₆H₅O₇³⁻, to give Ce(III) with n × citrate, at a net charge of +3 − 3n"], "method": {"solvent": "There are two models of the water, both inside a continuum. The fuller one gives each solute 12 explicit outer waters, beyond any that are bound to its centre. The other has no outer waters. The continuum has no hydrogen bonds, and hydrates small or highly charged ions too weakly, so without outer waters a reaction that neutralises charge is often too favourable by many powers of ten.", "structures": "The learned potential OrbMol-v2, with a cheap continuum and corrections from DFT, searched the number of bound waters, the donors, the protons' places, the shape and the conformation. The lowest forms were then relaxed in B3LYP-D4 by PySCF, in C-PCM water with SMD's radii, with def2-SVP on H to F, def2-TZVP on heavier atoms (less the main groups' f functions), and diffuse functions on N, chalcogens and halogens. They were ranked by their free energy in ωB97M-V, the main method, less 8 kJ/mol for each bound water, which is our estimate of its gain from outer waters. The lowest was given outer waters, as were any close second and any likely form with one or two more bound waters, which may last only among outer ones. The lowest of those was then taken, by that method and the potential's vibrations, or by DFT's own where those were in doubt. It's used in every method. The model with no outer waters uses the form from which that cluster was begun, which needn't be its own lowest. Except under its clusters, a species is described below as it is with no outer waters.", "outer_waters": "The learned potential searched about 250 arrangements of the outer waters on that form, and B3LYP-D4 relaxed the whole of the likeliest cluster in which the solute keeps its protons and ligands. Its vibrations are from one-sided differences of DFT's forces, less the potential's estimate of their anharmonic error. A solute X has the chemical potential of X(H₂O)₁₂, less that of (H₂O)₁₂ at a twelfth of the liquid's concentration. One minimum so stands for the liquid's many arrangements. Bound waters may come off as it relaxes, which leaves more than 12 outer ones, and those further ones are subtracted at water's own chemical potential. The solute's conformation isn't searched again among the waters, so it may keep an inner hydrogen bond that they would really open. A free ligand, or an ion with only water's ligands, usually has the mean of two or three independent searches. Any CCSD(T) value with outer waters is ωB97M-V's, plus what CCSD(T) changes in the reaction without them, in which each proton is for this counted as H₃O⁺ less H₂O. There is none if a species has another form among the waters.", "free_energies": "All methods share the terms for nuclear motion: a rigid rotor with B3LYP-D4's unscaled harmonic vibrations, from differences of its forces, with Grimme's free-rotor entropy for modes under about 100 cm⁻¹. Small imaginary wavenumbers, which waters' nearly free turns often give, count as real. The terms include the spin's multiplicity and the symmetry number, which for a complex and its clusters is that of its donors on the nearest ideal polyhedron, halved if it's chiral and its ligand isn't. A linear complex has the whole molecule's, if that is larger. Other forms, conformers and orbital degeneracy aren't counted. Solutes are at 1 mol/L, and water is the pure liquid.", "stand_ins": "So it searched again, with a closed-shell element standing in for the centre, for the forms and outer waters of [Ce(H₂O)₈]³⁺, and for the forms and outer waters of [Ce(C₆H₅O₇)(H₂O)₆]. DFT relaxed both results with the real element, and the second was taken if it was clearly lower or a new form.", "energies": "Final energies are single points by PySCF, in the def2-TZVPD basis with density fitting, in SMD's continuum of water at 25 °C, with SMD18's radii for Br and I and at least 2 Å for each metal. Elements past Kr have def2's scalar-relativistic core potentials, and there is no other relativity, no spin–orbit coupling and no counterpoise correction. The second continuum is C-PCM, with 1.2 times the van der Waals radii (1.32 Å for H, and at least 2.4 Å for metals) and no surface tensions. The values in a vacuum are on the same structures. There most ions with two or more negative charges don't bind their last electrons, which only the basis holds in. Ce has def2-TZVP, with no diffuse functions. Open shells are unrestricted. Several fillings of the centre's open shell were tried where its levels lie close. ", "water": "With outer waters, a water molecule's chemical potential is the step from (H₂O)₁₂ to (H₂O)₁₃, by the means of about 16 searches of each. Without them, it's that of one molecule in the continuum, at 55.34 mol/L.", "properties": "Charges, spins and Wiberg's bond orders are of ωB97M-V's orbitals in SMD, in intrinsic atomic orbitals that are built on the free atoms' Hartree–Fock orbitals. The frontier levels are that calculation's too, where the lowest empty one is often a diffuse state, and the dipole is about the centre of mass.", "tests": "Of 464 species that were searched again with twice the starts, 13 came out over 14 kJ/mol lower with outer waters, which is 2.5 powers of ten in a constant, and 13 as much higher. The largest fall was 25 kJ/mol. Of 925 searches of outer waters on ions that had several, 1 ended over 25 kJ/mol above their middle one, or the lower of two. Such a stray is left out, but wouldn't be noticed in a complex with a ligand, which nearly always has only one. In 189 reactions with no outer waters, ωB97M-V/def2-QZVPPD was 2.9 kJ/mol from the main method on average (4.2% of their free energies' mean size). In 189 reactions with no outer waters, ωB97M-V by Psi4 was 0.9 kJ/mol from the main method on average (1.3% of their free energies' mean size).", "runs": "The runs below include those on rival forms, whose warnings needn't apply to the forms that are used."}, "results": [{"model": "with 12 outer waters", "equation": "[Ce(H₂O)₈]³⁺ + C₆H₅O₇³⁻ ⇌ [Ce(C₆H₅O₇)(H₂O)₆] + 2 H₂O", "known_error": "Against 553 binding constants that were measured, or follow from measured constants, ωB97M-V's values with 12 outer waters were 2.5 powers of ten off on average (50% of their mean size), with a mean error of +1.8. The other methods' average misses were: PBE0-D3(BJ) 3.3, r²SCAN-D4 2.9, CCSD(T) 2.5 (on 131). Between like-charged cases that differ only in the ion or the ligand, the 2741 changes were off by 67% of their measured mean size, and 92% of the 1754 of a power of ten or more had the right sign. Within one oxidation state, the 2708 changes were off by 67% of their measured mean size, and 92% of the 1736 of a power of ten or more had the right sign. The check of ωB97M-V, whose marks were 2 powers of ten, 50% and 85%, was missed. For the 80 with a ligand that we class, like this one, as binding by three or more donors, the mean error was +6.2, with a standard deviation of 4.0. For the 7 with this case's charges, the mean error was +5.8, with a standard deviation of 2.9. For the 12 with this ion, the mean error was +1.8, with a standard deviation of 2.0. For the 14 with this ligand, the mean error was +4.2, with a standard deviation of 1.5.", "scatter": "Independent searches of one solute's outer waters scatter by about 6 kJ/mol, which here is a standard deviation of about 1.4 in the value.", "log₁₀ K of binding": {"ωB97M-V": 10.8, "PBE0-D3(BJ)": 12.8, "r²SCAN-D4": 13.3}, "agreement": "The 3 methods agree in sign, and span 2.5, or 23% of ωB97M-V's value. They share the structures and the model of the water, whose errors aren't in that spread."}, {"model": "with no outer waters", "equation": "[Ce(H₂O)₈]³⁺ + C₆H₅O₇³⁻ ⇌ [Ce(C₆H₅O₇)(H₂O)₆] + 2 H₂O", "known_error": "Against 553 binding constants that were measured, or follow from measured constants, ωB97M-V's values with no outer waters were 9.3 powers of ten off on average (185% of their mean size), with a mean error of +9.3. The other methods' average misses were: PBE0-D3(BJ) 10.0, r²SCAN-D4 10.1, LC-ωPBE-D3(BJ) 10.4, CCSD(T) 9.1 (on 188). Between like-charged cases that differ only in the ion or the ligand, the 2741 changes were off by 121% of their measured mean size, and 93% of the 1754 of a power of ten or more had the right sign. Within one oxidation state, the 2708 changes were off by 120% of their measured mean size, and 93% of the 1736 of a power of ten or more had the right sign. The check of ωB97M-V, whose marks were 2 powers of ten, 50% and 85%, was missed. For the 80 with a ligand that we class, like this one, as binding by three or more donors, the mean error was +16.8, with a standard deviation of 9.9. For the 7 with this case's charges, the mean error was +27.5, with a standard deviation of 6.1. For the 12 with this ion, the mean error was +8.8, with a standard deviation of 4.4. For the 14 with this ligand, the mean error was +14.1, with a standard deviation of 5.5.", "log₁₀ K of binding": {"ωB97M-V": 19.8, "PBE0-D3(BJ)": 20.1, "r²SCAN-D4": 20.9, "LC-ωPBE-D3(BJ)": 19.8}, "agreement": "The 4 methods agree in sign, and span 1.1, or 6% of ωB97M-V's value. They share the structures and the model of the water, whose errors aren't in that spread.", "in_another_continuum": {"ωB97M-V in C-PCM": 36.2}}], "free_energy's_parts_kJ_per_mol": {"ωB97M-V energy in a vacuum": -3123.3, "ωB97M-V SMD solvation": 2994.2, "B3LYP-D4 nuclear motion, with spin and symmetry": 16.1, "total with no outer waters": -113.0, "ωB97M-V change to the model with outer waters": 51.4, "total with 12 outer waters": -61.6}, "species": [{"species": "[Ce(H₂O)₈]³⁺", "spin": "doublet", "spins_tried": ["doublet"], "ωB97M-V_⟨S²⟩": 0.75, "coordination_number": 8, "shape": "square antiprismatic", "bonds_to_the_centre": [{"donor": "H₂O", "B3LYP-D4_lengths_Å": [2.553, 2.557, 2.558, 2.562, 2.57, 2.571, 2.587, 2.587], "ωB97M-V_bond_orders": [0.32, 0.32, 0.32, 0.32, 0.31, 0.31, 0.3, 0.3]}], "ωB97M-V_charges_e": {"Ce": 1.59, "H₂O, on average": 0.18}, "ωB97M-V_spin_on_the_centre": 1.0, "most_positive_proton": {"on": "O", "ωB97M-V_charge_e": 0.432, "B3LYP-D4_bond_length_Å": 0.971}, "ωB97M-V_levels_eV": {"highest filled": -9.406, "lowest empty": 0.148}, "ωB97M-V_dipole_D": 0.64, "ωB97M-V_SMD_solvation_energy_kJ_per_mol": -1853.2, "B3LYP-D4_zero_point_energy_kJ_per_mol": 493.0, "symmetry_number": 8, "searched": {"relaxations by the learned potential": 528, "constitutions ranked by DFT": 22, "forms that DFT began to relax": 13}, "other_forms": [{"form": "[Ce(H₂O)₉]³⁺", "spin": "doublet", "shape": "tricapped trigonal prismatic", "donors": {"H₂O": 9}, "free_energy_above_it_with_no_outer_waters_kJ_per_mol": {"ωB97M-V": -2.5, "PBE0-D3(BJ)": 3.0, "r²SCAN-D4": -5.6, "LC-ωPBE-D3(BJ)": 4.5}}, {"form": "[Ce(H₂O)₇]³⁺", "spin": "doublet", "shape": "capped octahedral", "donors": {"H₂O": 7}, "free_energy_above_it_with_no_outer_waters_kJ_per_mol": {"ωB97M-V": 10.2, "PBE0-D3(BJ)": 6.1, "r²SCAN-D4": 14.4, "LC-ωPBE-D3(BJ)": 4.2}}], "forms_compared_with_outer_waters": {"about": "Each is from its own search, and as DFT left it. ", "forms": [{"form": "[Ce(H₂O)₈]³⁺", "spin": "doublet", "shape": "square antiprismatic", "donors": {"H₂O": 8}}, {"form": "[Ce(H₂O)₉]³⁺", "spin": "doublet", "shape": "capped square antiprismatic", "donors": {"H₂O": 9}}]}, "its_clusters_with_outer_waters": [{"hydrogen_bonds_given_to_the_outer_waters": 15, "hydrogen_bonds_taken_from_them": 6, "ωB97M-V_charge_on_them_e": 0.63, "B3LYP-D4_bonds_to_the_centre_Å": {"H₂O": [2.527, 2.54, 2.597, 2.598, 2.6, 2.601, 2.615, 2.618]}, "ωB97M-V_chemical_potential_less_that_with_no_outer_waters_kJ_per_mol": -4.1}, {"hydrogen_bonds_given_to_the_outer_waters": 15, "hydrogen_bonds_taken_from_them": 2, "ωB97M-V_charge_on_them_e": 0.85, "B3LYP-D4_bonds_to_the_centre_Å": {"H₂O": [2.527, 2.531, 2.538, 2.554, 2.568, 2.568, 2.625, 2.665]}, "ωB97M-V_chemical_potential_less_that_with_no_outer_waters_kJ_per_mol": -20.2}]}, {"species": "C₆H₅O₇³⁻", "spin": "singlet", "the_ligands'_movable_protons_are_on": {"alcohol O": 1}, "most_positive_proton": {"on": "O", "ωB97M-V_charge_e": 0.385, "B3LYP-D4_bond_length_Å": 0.98}, "ωB97M-V_most_negative_donor's_charge_e": -0.79, "ωB97M-V_levels_eV": {"highest filled": -9.117, "lowest empty": 1.081}, "ωB97M-V_dipole_D": 4.81, "ωB97M-V_SMD_solvation_energy_kJ_per_mol": -1658.4, "B3LYP-D4_zero_point_energy_kJ_per_mol": 300.8, "symmetry_number": 1, "searched": {"relaxations by the learned potential": 264, "constitutions ranked by DFT": 3, "forms that DFT began to relax": 4}, "its_clusters_with_outer_waters": [{"hydrogen_bonds_given_to_the_outer_waters": 0, "hydrogen_bonds_taken_from_them": 10, "ωB97M-V_charge_on_them_e": -0.82, "ωB97M-V_chemical_potential_less_that_with_no_outer_waters_kJ_per_mol": -39.9}, {"hydrogen_bonds_given_to_the_outer_waters": 0, "hydrogen_bonds_taken_from_them": 12, "ωB97M-V_charge_on_them_e": -0.9, "ωB97M-V_chemical_potential_less_that_with_no_outer_waters_kJ_per_mol": -43.4}, {"hydrogen_bonds_given_to_the_outer_waters": 0, "hydrogen_bonds_taken_from_them": 12, "ωB97M-V_charge_on_them_e": -0.86, "ωB97M-V_chemical_potential_less_that_with_no_outer_waters_kJ_per_mol": -43.7}]}, {"species": "[Ce(C₆H₅O₇)(H₂O)₆]", "spin": "doublet", "spins_tried": ["doublet"], "ωB97M-V_⟨S²⟩": 0.75, "coordination_number": 9, "shape": "capped square antiprismatic", "bonds_to_the_centre": [{"donor": "carboxyl O (like atom 2) of C₆H₅O₇", "B3LYP-D4_lengths_Å": [2.436], "ωB97M-V_bond_orders": [0.43]}, {"donor": "alcohol OH of C₆H₅O₇", "B3LYP-D4_lengths_Å": [2.505], "ωB97M-V_bond_orders": [0.34]}, {"donor": "carboxyl O (like atom 4) of C₆H₅O₇", "B3LYP-D4_lengths_Å": [2.538], "ωB97M-V_bond_orders": [0.35]}, {"donor": "H₂O", "B3LYP-D4_lengths_Å": [2.612, 2.62, 2.63, 2.633, 2.646, 2.651], "ωB97M-V_bond_orders": [0.28, 0.28, 0.27, 0.27, 0.26, 0.27]}], "ωB97M-V_charges_e": {"Ce": 1.4, "C₆H₅O₇": -2.23, "H₂O, on average": 0.14}, "ωB97M-V_spin_on_the_centre": 1.01, "the_ligands'_movable_protons_are_on": {"alcohol O, bound to the centre": 1}, "most_positive_proton": {"on": "O", "ωB97M-V_charge_e": 0.428, "B3LYP-D4_bond_length_Å": 0.97}, "ωB97M-V_levels_eV": {"highest filled": -8.699, "lowest empty": 0.397}, "ωB97M-V_dipole_D": 34.54, "ωB97M-V_SMD_solvation_energy_kJ_per_mol": -455.9, "B3LYP-D4_zero_point_energy_kJ_per_mol": 683.4, "symmetry_number": 0.5, "searched": {"relaxations by the learned potential": 924, "constitutions ranked by DFT": 112, "forms that DFT began to relax": 37}, "other_forms": [{"form": "[Ce(C₆H₅O₇)(H₂O)₅]", "spin": "doublet", "shape": "dodecahedral", "donors": {"alcohol OH of C₆H₅O₇": 1, "carboxyl O (like atom 4) of C₆H₅O₇": 1, "carboxyl O (like atom 2) of C₆H₅O₇": 1, "H₂O": 5}, "the_ligands'_movable_protons_are_on": {"alcohol O, bound to the centre": 1}, "free_energy_above_it_with_no_outer_waters_kJ_per_mol": {"ωB97M-V": -3.1, "PBE0-D3(BJ)": -7.8, "r²SCAN-D4": -1.1, "LC-ωPBE-D3(BJ)": -10.1}}, {"form": "[Ce(C₆H₅O₇)(H₂O)₅]", "spin": "doublet", "shape": "dodecahedral", "donors": {"carboxyl O (like atom 4) of C₆H₅O₇": 2, "carboxyl O (like atom 2) of C₆H₅O₇": 1, "H₂O": 5}, "the_ligands'_movable_protons_are_on": {"alcohol O": 1}, "free_energy_above_it_with_no_outer_waters_kJ_per_mol": {"ωB97M-V": -2.2, "PBE0-D3(BJ)": -1.3, "r²SCAN-D4": 1.4, "LC-ωPBE-D3(BJ)": -2.5}}], "B3LYP-D4_harmonic_wavenumbers_cm⁻¹": "21 37 43 53 56 62 70 75 81 88 91 96 103 109 113 117 120 128 140 145 148 168 182 190 196 198 201 209 222 227 232 240 242 246 267 295 304 315 321 326 349 359 376 394 404 410 430 432 449 454 531 535 555 570 616 647 680 715 752 833 845 896 912 949 952 982 1073 1095 1166 1194 1272 1305 1318 1379 1384 1400 1420 1423 1499 1550 1565 1566 1574 1576 1587 1600 1617 1621 3002 3054 3058 3123 3154 3529 3688 3728 3754 3760 3760 3812 3817 3820 3833 3837 3839", "B3LYP-D4_atoms_Å": "Ce 0.000 0.000 0.000; O -0.205 2.057 -1.416; C -1.464 2.243 -2.077; C -2.368 3.060 -1.149; C -2.640 2.475 0.242; O -1.968 1.467 0.644; O -3.514 3.042 0.936; C -1.205 2.987 -3.402; C -0.156 2.308 -4.297; O 0.868 1.810 -3.704; O -0.320 2.303 -5.534; C -2.135 0.864 -2.367; O -1.609 -0.161 -1.821; O -3.147 0.844 -3.090; H -3.335 3.242 -1.639; H -1.902 4.047 -0.994; H -2.143 3.114 -3.954; H -0.819 3.991 -3.158; O 1.431 -0.504 -2.174; O 0.227 1.064 2.412; O 1.737 -1.393 1.366; O 2.206 1.428 0.111; O -0.165 -2.534 -0.642; O -1.825 -1.114 1.536; H 0.457 1.963 -2.169; H 1.146 -1.333 -2.588; H 1.259 0.192 -2.845; H -0.581 1.606 2.432; H 0.959 1.700 2.447; H 2.313 -1.993 0.867; H 2.329 -0.901 1.956; H 2.999 0.874 0.188; H 2.364 1.984 -0.669; H -0.436 -3.107 0.093; H -0.849 -2.657 -1.321; H -1.525 -1.427 2.404; H -2.334 -0.302 1.712", "forms_compared_with_outer_waters": {"about": "Each is from its own search, and as DFT left it. Their free energies are by ωB97M-V and the learned potential's vibrations, and are unsure by about 10 kJ/mol. ", "forms": [{"form": "[Ce(C₆H₅O₇)(H₂O)₆]", "spin": "doublet", "shape": "tricapped trigonal prismatic", "donors": {"alcohol OH of C₆H₅O₇": 1, "carboxyl O (like atom 4) of C₆H₅O₇": 1, "carboxyl O (like atom 2) of C₆H₅O₇": 1, "H₂O": 6}, "the_ligands'_movable_protons_are_on": {"alcohol O, bound to the centre": 1}, "free_energy_kJ_per_mol": 0}, {"form": "[Ce(C₆H₅O₇)(H₂O)₅]", "spin": "doublet", "shape": "dodecahedral", "donors": {"alcohol OH of C₆H₅O₇": 1, "carboxyl O (like atom 4) of C₆H₅O₇": 1, "carboxyl O (like atom 2) of C₆H₅O₇": 1, "H₂O": 5}, "the_ligands'_movable_protons_are_on": {"alcohol O, bound to the centre": 1}, "free_energy_kJ_per_mol": 10}]}, "its_clusters_with_outer_waters": [{"hydrogen_bonds_given_to_the_outer_waters": 9, "hydrogen_bonds_taken_from_them": 9, "ωB97M-V_charge_on_them_e": 0.02, "B3LYP-D4_bonds_to_the_centre_Å": {"carboxyl O (like atom 2) of C₆H₅O₇": [2.469], "carboxyl O (like atom 4) of C₆H₅O₇": [2.504], "alcohol OH of C₆H₅O₇": [2.56], "H₂O": [2.581, 2.616, 2.638, 2.649, 2.7, 2.7]}, "ωB97M-V_chemical_potential_less_that_with_no_outer_waters_kJ_per_mol": -21.1}], "the_first_cluster's_B3LYP-D4_atoms_Å": "Ce 0.000 0.000 0.000; O -0.344 2.095 -1.430; C -1.638 2.257 -2.029; C -2.571 2.921 -1.001; C -2.764 2.146 0.302; O -1.750 1.586 0.829; O -3.905 2.115 0.825; C -1.490 3.125 -3.286; C -0.506 2.563 -4.315; O 0.487 1.886 -3.875; O -0.693 2.815 -5.527; C -2.217 0.854 -2.370; O -1.879 -0.094 -1.599; O -2.999 0.740 -3.340; H -3.549 3.110 -1.463; H -2.133 3.897 -0.732; H -2.465 3.288 -3.759; H -1.102 4.111 -2.977; O 0.996 -0.555 -2.448; O 0.446 1.304 2.322; O 1.715 -1.411 1.423; O 2.240 1.296 -0.379; O -0.358 -2.543 -0.652; O -1.517 -1.285 1.646; H 0.266 2.003 -2.207; H 0.451 -1.264 -2.863; H 0.886 0.222 -3.032; H -0.413 1.756 2.227; H 1.122 2.014 2.183; H 1.917 -2.251 0.938; H 1.287 -1.687 2.268; H 3.004 0.762 -0.054; H 2.497 1.614 -1.282; H -1.119 -2.845 -0.133; H -0.590 -2.667 -1.607; H -1.006 -1.648 2.405; H -2.291 -0.807 2.027; O -3.696 0.110 2.658; H -4.546 -0.353 2.701; H -3.829 0.869 2.025; O 4.112 -0.380 0.661; H 4.800 -0.077 1.272; H 3.389 -0.763 1.209; O -2.985 -1.768 -4.350; H -3.724 -2.278 -3.985; H -3.073 -0.862 -3.950; O 0.227 -2.057 3.631; H 0.274 -2.846 4.191; H 0.181 -1.267 4.237; O 3.478 -1.674 -1.832; H 2.655 -1.196 -2.084; H 3.835 -1.179 -1.070; O -0.626 -2.587 -3.332; H -1.501 -2.329 -3.734; H -0.288 -3.327 -3.858; O 2.184 -3.562 -0.226; H 1.245 -3.397 -0.462; H 2.690 -2.997 -0.856; O -2.619 0.881 5.072; H -3.051 0.601 4.228; H -3.103 0.414 5.770; O 2.999 2.250 -2.825; H 3.620 1.640 -3.251; H 2.177 2.190 -3.360; O 0.081 0.301 4.888; H -0.881 0.491 5.008; H 0.300 0.731 4.029; O 2.236 3.211 1.565; H 3.104 3.214 1.994; H 2.339 2.625 0.774; O 1.203 1.844 -7.245; H 1.831 1.339 -6.708; H 0.536 2.180 -6.592"}], "run_times": ["a search by a learned potential (OrbMol-v2, with a cheap continuum), with single points by B3LYP-D4 in C-PCM water in PySCF, 2 runs (3 to 31 atoms): 18 to 640 s each on 8 vCPUs (AMD EPYC).", "relaxation of the likeliest forms by B3LYP-D4 in C-PCM water, in PySCF, 4 runs (28 to 31 atoms): 551 to 4,278 s each on 16 vCPUs (AMD EPYC, Intel Xeon).", "a search by a learned potential (OrbMol-v2, with a cheap continuum), with single points and forces by B3LYP-D4 in C-PCM water in PySCF (31 atoms): 680 s on 8 vCPUs (AMD EPYC).", "a search by a learned potential (OrbMol-v2, with a cheap continuum and a closed-shell stand-in for the centre), with single points by B3LYP-D4 in C-PCM water in PySCF (28 atoms): 506 s on 8 vCPUs (AMD EPYC).", "a search by a learned potential (OrbMol-v2, with a cheap continuum and a closed-shell stand-in for the centre), with single points and forces by B3LYP-D4 in C-PCM water in PySCF (28 atoms): 740 s on 8 vCPUs (AMD EPYC).", "relaxation of the likeliest forms by B3LYP-D4 in C-PCM water, in PySCF, 2 runs (18 to 19 atoms): 372 to 375 s each on 8 vCPUs (AMD EPYC).", "relaxation of the likeliest forms by B3LYP-D4 in C-PCM water, in PySCF (3 atoms): 17 s on 4 vCPUs (AMD EPYC).", "vibrations by B3LYP-D4 in C-PCM water, in PySCF (3 atoms): 5 s on 4 vCPUs (AMD EPYC).", "def2-TZVPD single points in PySCF, in four functionals in SMD water, and in ωB97M-V also in C-PCM and a vacuum, 8 runs (3 to 25 atoms): 11 to 1,155 s each on 4 vCPUs (AMD EPYC, Intel Xeon).", "def2-TZVPD single points in PySCF, in four functionals in SMD water, and in ωB97M-V also in C-PCM and a vacuum, 4 runs (28 atoms): 748 to 2,078 s each on 8 vCPUs (AMD EPYC, Intel Xeon).", "vibrations by B3LYP-D4 in C-PCM water, in PySCF, 9 runs (28 to 37 atoms): 1,016 to 1,952 s each on 32 vCPUs (AMD EPYC, Intel Xeon).", "vibrations by B3LYP-D4 in C-PCM water, in PySCF, 3 runs (18 to 25 atoms): 273 to 1,107 s each on 16 vCPUs (AMD EPYC).", "a search of outer waters by a learned potential (OrbMol-v2, with a cheap continuum), 9 runs (54 to 73 atoms): 767 to 1,762 s each on 32 vCPUs (AMD EPYC, Intel Xeon).", "relaxation with outer waters by B3LYP-D4 in C-PCM water, in PySCF, 12 runs (61 to 73 atoms): 1,302 to 4,531 s each on 32 vCPUs (AMD EPYC, Intel Xeon).", "a search of outer waters by a learned potential (OrbMol-v2, with a cheap continuum), with a closed-shell stand-in for the centre, 6 runs (61 to 73 atoms): 1,698 to 3,160 s each on 32 vCPUs (AMD EPYC, Intel Xeon).", "def2-TZVPD single points in PySCF, in three functionals in SMD water, 7 runs (54 to 64 atoms): 712 to 1,954 s each on 32 vCPUs (AMD EPYC, Intel Xeon).", "vibrations with outer waters by B3LYP-D4 in C-PCM water, in PySCF, 16 runs (54 to 61 atoms): 1,976 to 3,749 s each on 32 vCPUs (AMD EPYC, Intel Xeon).", "a search by a learned potential (OrbMol-v2, with a cheap continuum), with single points by B3LYP-D4 in C-PCM water in PySCF, 2 runs (18 to 40 atoms): 146 to 2,407 s each on 16 vCPUs (Intel Xeon).", "relaxation with outer waters by B3LYP-D4 in C-PCM water, in PySCF, 3 runs (54 atoms): 632 to 922 s each on 16 vCPUs (AMD EPYC).", "relaxation of the likeliest forms by B3LYP-D4 in C-PCM water, in PySCF, 4 runs (37 to 40 atoms): 2,599 to 6,432 s each on 32 vCPUs (AMD EPYC, Intel Xeon).", "a search by a learned potential (OrbMol-v2, with a cheap continuum), with single points and forces by B3LYP-D4 in C-PCM water in PySCF, 2 runs (40 to 43 atoms): 4,182 to 4,423 s each on 16 vCPUs (AMD EPYC).", "a search by a learned potential (OrbMol-v2, with a cheap continuum and a closed-shell stand-in for the centre), with single points by B3LYP-D4 in C-PCM water in PySCF (40 atoms): 4,187 s on 16 vCPUs (AMD EPYC).", "a search by a learned potential (OrbMol-v2, with a cheap continuum and a closed-shell stand-in for the centre), with single points and forces by B3LYP-D4 in C-PCM water in PySCF (40 atoms): 3,824 s on 16 vCPUs (Intel Xeon).", "def2-TZVPD single points in PySCF, in four functionals in SMD water, and in ωB97M-V also in C-PCM and a vacuum, 16 runs (31 to 37 atoms): 1,103 to 2,212 s each on 16 vCPUs (AMD EPYC, Intel Xeon).", "def2-TZVPD single points in PySCF, in three functionals in SMD water, 2 runs (70 to 73 atoms): 2,014 to 2,415 s each on 60 vCPUs (Intel Xeon).", "vibrations with outer waters in PySCF, with no result as it ran out of memory, 11 runs: 457 to 984 s each on 32 vCPUs (AMD EPYC, Intel Xeon).", "vibrations with outer waters by B3LYP-D4 in C-PCM water, in PySCF, 11 runs (73 atoms): 2,900 to 5,326 s each on 60 vCPUs (AMD EPYC, Intel Xeon)."]}